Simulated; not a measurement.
{"formula": "La2MgGa2", "space_group": "P4/mbm", "property": "Bader charges", "method": {"name": "r²SCAN, with Bader's analysis of the density", "program": "our DFT code", "known_error": "In our tests on over 100 crystals, our DFT code's and VASP's mean charges of an element differed by 0.01 e in the median, and by about 0.3 e at most, in perchlorates, where our DFT code's match a calculation with all the electrons."}, "notes": ["A Bader charge is not an oxidation state: in a salt it's usually smaller, and in an alloy it also counts how the atoms share the space.", "Our own script averages the atoms' charges, and gives any maximum of the density on a bond between two like atoms of a non-metal or metalloid to those atoms.", "Electrons between the atoms, as in an electride, count as an atom's unless the density has a maximum there."], "structure": {"cell": {"a": 7.65, "c": 4.629}, "sites": [["La", "4g", 0.1737, 0.6737, 0], ["Mg", "2b", 0, 0, 0.5], ["Ga", "4h", 0.3772, 0.8772, 0.5]], "relaxed_in": "r²SCAN", "starting_structure": "a calculated one from the Alexandria database"}, "values": {"mean_charges_e": {"La": 1.22, "Mg": 0.81, "Ga": -1.63}, "mean_basin_volumes_Å3": {"La": 26.4, "Mg": 16.6, "Ga": 33.0}}, "ground_state": {"method": "r²SCAN", "program": "our DFT code", "energy_above_hull_meV_per_atom": 55, "magnetic_order": "none"}, "run_times": {"this_property": ["Our DFT code, r²SCAN single point with Bader charges (10 atoms, 350 k-points): 40 s on 4 vCPUs (AMD EPYC)."]}}